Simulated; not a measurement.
{"formula": "Y2NiMnO6", "space_group": "P2_1/c", "property": "band gap", "method": {"name": "HSE06, without phonons or spin–orbit coupling", "program": "dft", "known_error": "In our tests on 44 magnetic insulators of 3d metals, HSE06 missed the measured gap, mostly an edge of absorption, by 0.7 eV on average, and was usually too wide."}, "notes": ["The least direct gap is taken within one spin.", "Excitations within a partly filled d shell can absorb light far below this gap.", "Coordinates of k are in the reciprocal axes of the conventional cell.", "The remaining notes are on the crystal's structure and ground state.", "r²SCAN+U can choose the wrong magnetic order, or give one to a crystal that really has none."], "values": {"band_gap_eV": 3.06, "gap_type": "indirect", "valence_top_at": "zone-boundary point k = (0.5, 0, 0)", "conduction_bottom_at": "zone-boundary point k = (0.5, 0.5, −0.5)", "least_direct_gap_eV": 3.37, "least_direct_gap_at": "zone-boundary point k = (0, 0.5, 0.5)", "sizes_of_the_largest_moments_within_atomic_spheres_μB": {"Mn": 2.7, "Ni": 1.67}}, "measured": ["The measured optical gap is 1.68 eV, assuming direct allowed transitions, at an unstated temperature, from a Tauc plot of absorption, on a polycrystal with some impurity phases, taken here to be of the form with space group P2_1/c (Nasir et al., arXiv:1808.00170, 2018).", "A measured optical gap includes the effect of vibrations, which usually narrow it, by as much as 1 eV in the widest gaps. The exciton's binding lowers it too, and only some calculations include that. It can lie above a calculated one where the gap is indirect or forbidden, or where it is read from a Tauc plot, which depends on the kind of transition that is assumed.", "Measured: band gap 1.68 eV (monoclinic B-site ordered double perovskite, ceramic, UV-visible absorption).", "Measured: ordered moment 3.12 μB (for Mn, 10 K, neutron powder diffraction).", "Measured: ordered moment 1.77 μB (for Ni, 10 K, neutron powder diffraction)."], "structure": {"cell": {"a": 5.225, "b": 5.542, "c": 9.105, "beta": 124.6}, "sites": [["Y", "4e", 0.2303, 0.0707, 0.7489], ["Ni", "2a", 0, 0, 0], ["Mn", "2d", 0.5, 0, 0.5], ["O", "4e", 0.1515, 0.1874, 0.4488], ["O", "4e", 0.2614, 0.7084, 0.444], ["O", "4e", 0.3637, 0.0351, 0.2582]], "relaxed_in": "r²SCAN+U (U = 2.4 eV on Ni and 1.7 eV on Mn)", "starting_structure": "a calculated one from the Materials Project"}, "ground_state": {"method": "r²SCAN+U", "program": "dft", "energy_above_hull_meV_per_atom": 0, "band_gap_eV": 2.1, "magnetic_order": "ferromagnetic"}, "notes_on_the_results": {"notes": ["Both edges belong to the majority spin."]}, "run_times": {"this_property": ["HSE06 single point with band energies (20 atoms, 36 k-points, bands at 5 k-points, spin-polarised): 5.9 min on 16 vCPUs (AMD EPYC)."]}}